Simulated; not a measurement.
{"formula": "Sr2ZnSi2", "space_group": "C2/m", "property": "magnetic ground state among collinear orders", "method": {"name": "r²SCAN", "program": "dft", "known_error": "On metals with no moment on V to Ni or in an f shell in our tests, it told rightly whether a magnet has a net moment or is an antiferromagnet in 4 of 7, gave moments to 7 of 18 that have no magnetic order, and made weak magnets' moments several times too large. Its competing phases and elements may have used any of our builds. Put on one zero, their energies agreed within 0.13 meV per atom in nine of ten, but about one magnetic run in fifty ended in another state."}, "notes": ["The moments are spins alone, and a site's is that within a sphere whose radius is about 0.4 of its atom's shortest bond.", "A label such as Sr2 counts that element's sites, in the structure's order.", "The polarisation is averaged over about 0.1 eV."], "caution": "Some of these results are doubtful; see the notes after them.", "structure": {"cell": {"a": 11.661, "b": 4.39, "c": 10.982, "beta": 115.15}, "sites": [["Sr", "4i", 0.108, 0, 0.4052], ["Sr", "4i", 0.2837, 0, 0.8483], ["Zn", "4i", 0.447, 0, 0.1859], ["Si", "4i", 0.0349, 0, 0.9131], ["Si", "4i", 0.402, 0, 0.3928]], "relaxed_in": "r²SCAN", "starting_structure": "a calculated one from the Alexandria database"}, "values": {"magnetic_order": "ferromagnetic", "kind_of_order_is_decided_in_this_method": true, "net_moment_μB_per_formula_unit": 0.3, "magnetisation_T": 0.028, "site_moments_μB": {"Sr2": 0.03, "Zn": 0.03}, "spin_polarisation_at_fermi_level_percent": 69, "list_of_orders": [{"order": "parallel spins", "energy_meV_per_magnetic_atom": 0}, {"order": "no moments", "energy_meV_per_magnetic_atom": 16.2}]}, "ground_state": {"method": "r²SCAN", "program": "dft", "energy_above_hull_meV_per_atom": 70}, "notes_on_the_results": {"notes": ["By their coarse meshes of k-points, the list's energies can be several meV off.", "DFT often gives a metal weak moments that the real one lacks, so this one's may not be real.", "This is the lowest state found from seven collinear starts. The list's distances and energies, per Zn, are from rougher runs with fewer k-points, on the structure relaxed from parallel spins. With the full k-points, and relaxed only where that promised a gain, the best other state lies 14.7 meV per Zn higher. Most of the moment lies outside the spheres of the atoms that count as magnetic, so these energies aren't couplings between those atoms' spins."]}}